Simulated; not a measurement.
{"formula": "K2CaThSe4", "space_group": "P2/m", "property": "phonon spectrum", "method": {"name": "harmonic phonons by finite displacements in r²SCAN+rVV10", "program": "The DFT code for the forces and phonopy 4.13 for the interpolation, with our own scripts for the force constants and sums", "known_error": "In our tests of r²SCAN on insulators without moments, the highest optical frequency at Γ, without any longitudinal shift, was typically 1.3% from the measured one (91 crystals) and the entropy at 298 K 1.2% (62), with nine in ten within about 6 and 4%, but one soft polar mode was 30% too low."}, "notes": ["The force constants are from frozen waves at 8 distinct wavevectors, on a superlattice that is at least 8 Å across.", "The LO–TO splitting is from Born charges and ε∞ found by perturbation theory with r²SCAN.", "The optical frequencies at Γ are without the shift of the longitudinal modes.", "On a superlattice under 10 Å across the displacements may be off by 5% or more, since it has few of the long waves on which they rest.", "The sums over the modes are given whether or not the crystal survives to each temperature, and leave out anharmonicity and thermal expansion.", "An instability between the calculated wavevectors could be missed, as could a weak one to a uniform strain.", "The Debye temperature is that of a Debye spectrum with the same mean frequency, and can lie far from the usual one, which rests on the sound waves.", "The dispersion's lines are in the reciprocal axes of the conventional cell, and run from Γ up to the wave that doubles the primitive cell. A point with * is interpolated, which is least sure for the lowest branches, and can make a real mode imaginary. At ζ = 0 the longitudinal modes have their shift for that direction. On a superlattice under 10 Å across, a low mode with * can be off by half or more, as one was in our test of HfVGe.", "Wavevectors q are in the reciprocal axes of the conventional cell.", "The vibrations are calculated without spin–orbit coupling, which can shift them with such heavy atoms.", "The remaining notes are on the crystal's structure and ground state.", "The gap in r²SCAN+rVV10 is typically 20 to 30% too narrow, by our tests."], "values": {"has_imaginary_modes": false, "highest_frequency_cm-1": 241, "optical_frequencies_at_gamma_cm-1": [66, 68, 94, 96, 106, 106, 107, 116, 126, 134, 137, 138, 142, 144, 150, 155, 165, 172, 177, 204, 213], "highest_longitudinal_frequency_at_gamma_cm-1": 241, "frequencies_at_zone_boundary_cm-1": {"q = (0, 0, 1/2)": [36, 37, 55, 78, 79, 80, 86, 92, 108, 111, 113, 124, 128, 132, 141, 143, 148, 152, 158, 169, 171, 196, 208, 225], "q = (1/2, 0, 1/2)": [39, 40, 46, 58, 60, 90, 95, 105, 108, 116, 123, 129, 132, 135, 137, 144, 148, 156, 167, 172, 174, 186, 196, 224], "q = (1/2, 0, 0)": [45, 45, 66, 67, 73, 82, 92, 99, 101, 110, 111, 123, 126, 132, 141, 146, 151, 153, 166, 171, 173, 191, 201, 238], "q = (1/2, 1/2, 1/2)": [55, 57, 72, 77, 91, 101, 104, 106, 106, 118, 120, 130, 137, 138, 139, 142, 149, 152, 157, 163, 171, 181, 205, 212], "q = (0, 1/2, 1/2)": [56, 73, 83, 91, 95, 97, 99, 110, 111, 112, 120, 123, 137, 142, 143, 144, 147, 154, 166, 166, 167, 177, 197, 203], "q = (0, 1/2, 0)": [60, 68, 75, 92, 95, 101, 103, 108, 115, 118, 120, 123, 135, 136, 141, 148, 150, 152, 163, 168, 168, 176, 196, 206], "q = (1/2, 1/2, 0)": [61, 66, 82, 87, 88, 95, 106, 107, 114, 116, 121, 123, 134, 141, 142, 144, 145, 154, 154, 162, 168, 183, 203, 208]}, "dispersion_cm-1": {"(ζ, 0, 0)": {"ζ = 0": [0, 0, 0, 66, 68, 94, 96, 106, 107, 108, 116, 127, 134, 137, 138, 142, 145, 150, 165, 172, 177, 193, 207, 239], "ζ = 1/8*": [15, 15, 22, 67, 68, 93, 95, 102, 106, 109, 119, 126, 134, 134, 139, 144, 146, 150, 164, 172, 177, 195, 205, 239], "ζ = 1/4*": [28, 29, 42, 70, 70, 91, 93, 95, 106, 111, 123, 123, 127, 133, 140, 146, 149, 150, 164, 171, 175, 197, 202, 239], "ζ = 3/8*": [40, 40, 59, 69, 72, 87, 92, 93, 108, 111, 113, 124, 126, 132, 141, 146, 151, 152, 165, 171, 174, 194, 201, 239], "ζ = 1/2": [45, 45, 66, 67, 73, 82, 92, 99, 101, 110, 111, 123, 126, 132, 141, 146, 151, 153, 166, 171, 173, 191, 201, 238]}, "(0, ζ, 0)": {"ζ = 0": [0, 0, 0, 66, 70, 93, 96, 106, 106, 107, 119, 126, 134, 137, 142, 144, 150, 155, 156, 165, 177, 204, 213, 225], "ζ = 1/8*": [21, 25, 42, 69, 80, 88, 98, 104, 105, 111, 122, 123, 137, 137, 142, 143, 149, 155, 160, 163, 175, 201, 209, 223], "ζ = 1/4*": [40, 48, 77, 78, 83, 96, 99, 102, 110, 112, 121, 122, 135, 139, 143, 144, 147, 155, 159, 164, 174, 191, 201, 218], "ζ = 3/8*": [55, 62, 77, 92, 93, 96, 100, 108, 110, 117, 120, 128, 132, 139, 140, 147, 149, 154, 159, 164, 177, 177, 197, 210], "ζ = 1/2": [60, 68, 75, 92, 95, 101, 103, 108, 115, 118, 120, 123, 135, 136, 141, 148, 150, 152, 163, 168, 168, 176, 196, 206]}, "(0, 0, ζ)": {"ζ = 0": [0, 0, 0, 66, 68, 94, 96, 106, 106, 107, 116, 127, 134, 137, 138, 142, 146, 155, 163, 172, 177, 179, 210, 227], "ζ = 1/8*": [13, 13, 19, 68, 69, 92, 95, 102, 106, 108, 119, 127, 134, 135, 138, 142, 146, 154, 163, 172, 172, 185, 210, 227], "ζ = 1/4*": [24, 24, 37, 71, 73, 87, 93, 95, 107, 109, 124, 125, 130, 133, 140, 142, 146, 154, 161, 170, 171, 191, 209, 226], "ζ = 3/8*": [33, 33, 50, 74, 79, 84, 86, 92, 109, 110, 117, 126, 127, 132, 141, 142, 147, 153, 159, 169, 171, 195, 208, 225], "ζ = 1/2": [36, 37, 55, 78, 79, 80, 86, 92, 108, 111, 113, 124, 128, 132, 141, 143, 148, 152, 158, 169, 171, 196, 208, 225]}}, "density_of_states": {"bin_width_cm-1": 20, "percent_of_modes": [0, 2, 7, 8, 12, 15, 17, 18, 11, 4, 6, 1]}, "mean_frequency_cm-1": 127, "mean_frequency_by_element_cm-1": {"K": 121, "Ca": 173, "Th": 99, "Se": 126}, "debye_temperature_of_the_mean_frequency_K": 244, "widest_gap_cm-1": 0, "zero_point_energy_meV_per_atom": 23.6, "vibrational_free_energy_meV_per_atom": {"50 K": 23, "100 K": 18, "200 K": -7, "298 K": -42, "600 K": -195, "1000 K": -458}, "vibrational_entropy_J_per_K_mol_atoms": {"50 K": 5.1, "100 K": 15.2, "200 K": 30.0, "298 K": 39.4, "600 K": 56.6, "1000 K": 69.2}, "isochoric_heat_capacity_J_per_K_mol_atoms": {"50 K": 10.0, "100 K": 18.8, "200 K": 23.1, "298 K": 24.1, "600 K": 24.7, "1000 K": 24.9}, "isochoric_specific_heat_at_298_K_J_per_g_K": 0.289, "mean_on_site_force_constant_N_per_m": {"K": 36, "Ca": 76, "Th": 171, "Se": 81}, "rms_displacement_along_one_axis_at_298_K_Å": {"K": 0.13, "Ca": 0.105, "Th": 0.087, "Se": 0.101}, "rms_displacement_along_one_axis_at_0_K_Å": {"K": 0.062, "Ca": 0.053, "Th": 0.031, "Se": 0.044}, "rms_displacement_by_axis_at_298_K_Å": {"K": {"a": 0.136, "b": 0.133, "c": 0.121}, "Ca": {"a": 0.095, "b": 0.103, "c": 0.113}, "Th": {"a": 0.087, "b": 0.078, "c": 0.094}, "Se": {"a": 0.101, "b": 0.099, "c": 0.102}}}, "structure": {"cell": {"a": 7.404, "b": 4.333, "c": 7.939, "beta": 108.2}, "sites": [["K", "1a", 0, 0, 0], ["K", "1e", 0.5, 0.5, 0], ["Ca", "1f", 0, 0.5, 0.5], ["Th", "1g", 0.5, 0, 0.5], ["Se", "2m", 0.2453, 0, 0.7101], ["Se", "2n", 0.2681, 0.5, 0.2871]], "relaxed_in": "r²SCAN+rVV10", "starting_structure": "a calculated one from the Alexandria database"}, "ground_state": {"method": "r²SCAN+rVV10", "program": "dft", "energy_above_hull_meV_per_atom": 8, "magnetic_order": "none"}, "notes_on_the_results": {"notes": ["The zone's boundary is listed only where a wave doubles the cell. The softest mode there has 53% of its kinetic energy on Th and 42% on Se, and moves the atoms mostly along b. Th moves furthest.", "The spectrum has no gap wider than 6 cm⁻¹."]}, "run_times": {"this_property": ["r²SCAN+rVV10 single point, 25 runs (8 atoms, 96 k-points): 30 to 51 s each on 4 vCPUs (Intel Xeon), summing to 17 min.", "r²SCAN+rVV10 single point, 53 runs (16 atoms, 48 k-points): 9 to 61 s each on 16 vCPUs, summing to 19 min.", "r²SCAN DFPT permittivity and Born charges with their ground state (8 atoms, 60 k-points, further k-points of its own for the field's response): 26 s on 16 vCPUs (Intel Xeon).", "phonopy, phonon spectrum and thermal properties from given force constants (8 atoms): 3 s on 4 vCPUs (AMD EPYC).", "phonopy, phonon density of states from given force constants (8 atoms): 2 s on 4 vCPUs (AMD EPYC).", "phonopy, phonon dispersion from given force constants (8 atoms): 2 s on 4 vCPUs (AMD EPYC).", "Together these used 6.3 vCPU-hours."]}}